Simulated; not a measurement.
{"formula": "GeAs2Te4", "space_group": "Pnma", "property": "orbital make-up of the electronic states", "method": {"name": "r²SCAN+rVV10, with Löwdin's projections of the states", "program": "our DFT code", "known_error": "In our tests on 61 crystals, our DFT code and VASP agreed within 0.05 eV on a centre and 1 point on a share nine times in ten, but another choice of orbitals often changes a share by 10 to 60% of itself, and typically moves a centre by 0.1 eV, or by 0.3 for an early metal's d and 0.7 for a metal's p."}, "notes": ["Our DFT code projects the states on free atoms' orbitals, made orthogonal by Löwdin's method, and our own script averages over energy, so counts and shares are approximate.", "A shell's centre is the mean energy of the middle 80% of its filled states, over all its element's atoms, and its marks are the means around their 10% and 90% points. Its count includes its share of the bonds, so a formally empty shell has one too.", "Energies are from the valence-band top, and states are counted down to −17 eV. A shell may have gaps between its marks, so its centre is a mean and needn't be a level. Weight in a distant band can pull a mark far out, and the centre too.", "The shares of the highest filled and the lowest empty state are means over any states that are degenerate with them. Those within 0.3 eV can differ, since a flatter band nearby can outweigh that state.", "The rest of the states lies in shells that aren't named, such as most elements' outer s, or in no orbital, as between the atoms.", "These states are calculated without spin–orbit coupling, which would split Te 5p.", "The remaining notes are on the crystal's structure and ground state.", "Without spin–orbit coupling, a narrow gap in r²SCAN+rVV10 of a compound of Sb, Te, Hg or Tl can be too wide as well as too narrow."], "values": {"filled_shells": {"Ge 4s": {"electrons_per_atom": 1.9, "centre_eV": -7.19, "lower_mark_eV": -11.1, "upper_mark_eV": -1.2}, "Ge 4p": {"electrons_per_atom": 2.2, "centre_eV": -3.49, "lower_mark_eV": -10.3, "upper_mark_eV": -1.1}, "As 4s": {"electrons_per_atom": 1.9, "centre_eV": -10.69, "lower_mark_eV": -13.7, "upper_mark_eV": -3.3}, "As 4p": {"electrons_per_atom": 3.0, "centre_eV": -4.02, "lower_mark_eV": -9.3, "upper_mark_eV": -1.8}, "Te 5s": {"electrons_per_atom": 1.9, "centre_eV": -11.05, "lower_mark_eV": -13.2, "upper_mark_eV": -6.5}, "Te 5p": {"electrons_per_atom": 4.1, "centre_eV": -2.69, "lower_mark_eV": -6.5, "upper_mark_eV": -0.7}}, "shares_within_0.3_eV_of_the_valence_band_top_percent": {"Te 5p": 74, "Ge 4s": 9, "As 4s": 6, "Ge 4p": 5, "As 4p": 3, "Te 5s": 1, "the rest": 2}, "shares_within_0.3_eV_of_the_conduction_band_bottom_percent": {"As 4p": 40, "Te 5p": 29, "Ge 4p": 18, "Te 5s": 7, "As 4s": 2, "Ge 4s": 1, "the rest": 4}, "shares_of_the_highest_filled_state_percent": {"Te 5p": 71, "Ge 4s": 13, "Ge 4p": 6, "As 4s": 4, "As 4p": 1, "Te 5s": 1, "the rest": 2}, "shares_of_the_lowest_empty_state_percent": {"As 4p": 45, "Te 5p": 22, "Ge 4p": 20, "Te 5s": 8, "As 4s": 2, "the rest": 3}}, "structure": {"cell": {"a": 14.065, "b": 4.063, "c": 14.317}, "sites": [["Ge", "4c", 0.0985, 0.25, 0.0616], ["As", "4c", 0.3024, 0.25, 0.3261], ["As", "4c", 0.4027, 0.25, 0.9403], ["Te", "4c", 0.0323, 0.25, 0.8829], ["Te", "4c", 0.2404, 0.25, 0.4999], ["Te", "4c", 0.3071, 0.25, 0.7566], ["Te", "4c", 0.4742, 0.25, 0.1225]], "relaxed_in": "r²SCAN+rVV10", "starting_structure": "a calculated one from the Alexandria database"}, "ground_state": {"method": "r²SCAN+rVV10", "program": "our DFT code", "energy_above_hull_meV_per_atom": 29, "magnetic_order": "none"}, "notes_on_the_results": {"notes": ["The remaining notes are on the crystal's structure and ground state.", "Another structure of this formula, one from the Materials Project in space group R-3m, whose strongest bonds, judged by their lengths, form layers, lies 6 meV per atom below the crystal."]}, "run_times": {"this_property": ["Our DFT code, r²SCAN+rVV10 single point with density of states (28 atoms, 63 k-points, 224-point k-mesh for the density of states): 2.4 min on 16 vCPUs (AMD EPYC)."]}}